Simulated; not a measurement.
{"formula": "Y2Pd3PtAl2", "space_group": "P3m1", "property": "plasma frequency and Fermi velocity", "method": {"name": "r²SCAN", "program": "The DFT code and BoltzTraP2 26.3.1", "known_error": "In our tests on 28 metals, its plasma frequencies missed the measured ones by 13% in the median and were mostly too high, most of all in the magnets Fe and FeSn, at 1.7 and 2.6 times the measured."}, "notes": ["BoltzTraP2 interpolated the bands from 1103 irreducible k-points. The sums over the Fermi surface are at 300 K, without spin–orbit coupling. The plasma frequency is Drude's, unscreened. All electrons are taken to have one mean free path λ, which isn't calculated. Correlations that make electrons heavier are left out."], "values": {"plasma_frequency_eV": 4.81, "rms_fermi_velocity_1e5_m_per_s": 5.49, "resistivity_times_mean_free_path_1e-16_ohm_m2": 13.0, "lowest_plasma_frequency_eV": 3.73, "highest_plasma_frequency_eV": 5.26, "resistivity_times_mean_free_path_along_best_axis_1e-16_ohm_m2": 11.2, "resistivity_times_mean_free_path_along_worst_axis_1e-16_ohm_m2": 19.0}, "structure": {"cell": {"a": 4.334, "c": 9.199}, "sites": [["Y", "1a", 0, 0, 0], ["Y", "1b", "1/3", "2/3", 0.4964], ["Pd", "1a", 0, 0, 0.3301], ["Pd", "1a", 0, 0, 0.6697], ["Pd", "1b", "1/3", "2/3", 0.8234], ["Pt", "1b", "1/3", "2/3", 0.1706], ["Al", "1c", "2/3", "1/3", 0.2402], ["Al", "1c", "2/3", "1/3", 0.7462]], "relaxed_in": "r²SCAN", "starting_structure": "a calculated one from the Open Quantum Materials Database"}, "ground_state": {"method": "r²SCAN", "program": "dft", "energy_above_hull_meV_per_atom": 13, "magnetic_order": "none"}, "notes_on_the_results": {"notes": ["The plasma frequency is 5.26 eV in the ab plane and 3.73 along c, with a root mean square of 4.81. On their own k-mesh, these sums have 0.55 states per eV and atom at the Fermi level.", "The resistivity times λ is 11.2 × 10⁻¹⁶ Ω m² in the ab plane and 19.0 along c, with a harmonic mean of 13.0."]}, "run_times": {"this_property": ["r²SCAN single point with band energies (8 atoms, 405 k-points, bands at 60 k-points): 21 s on 4 vCPUs (AMD EPYC).", "r²SCAN single point with band energies, 6 runs (8 atoms, 405 k-points): from 12 s (bands at 165 k-points) to 28 s (bands at 1,103 k-points) on 16 vCPUs (AMD EPYC), summing to 92 s.", "BoltzTraP2, band interpolation and Boltzmann transport, 4 runs (8 atoms, 5 bands): from 9 s (1,103 irreducible k-points) to 11 s (414 irreducible k-points) on 4 vCPUs (AMD EPYC), summing to 41 s.", "Together these used 29 vCPU-minutes."]}}